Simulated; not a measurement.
{"formula": "NaBrO2·3H2O", "space_group": "P-1", "property": "Seebeck coefficient against doping and temperature", "of": {"carriers": "electrons"}, "method": {"name": "Boltzmann equation at a constant relaxation time, on r²SCAN's bands with spin–orbit coupling and without rVV10", "program": "The DFT code and BoltzTraP2 26.3.1", "known_error": "In our only tests with gaps over 1 eV in r²SCAN, on three oxides and TiCoSb, whose gaps reach 2.2 eV, it fell short of all 14 measured coefficients, typically by a third. Our checks add no k-points between the lines that a note describes, so a value can occasionally be off by several times what they show, above all where many bands cross near an edge, as in a supercell."}, "notes": ["Each mass is that of one parabolic band with as many electrons and the same conductivity or Seebeck coefficient.", "While one sign of carrier conducts, the coefficient depends on how the relaxation time changes with energy, and not on its length. The second set of values has scattering in proportion to the density of states, which in doped crystals missed measurements by more, nearly always falling short, and sometimes had the wrong sign.", "The highest power factor is sought among the dopings of 10¹⁷ to 10²¹ per cm³ that give the coefficient the carriers' own sign, and leave the Fermi level within 0.5 eV of the gap.", "Doping only moves the Fermi level in the static crystal's bands, which is crude at 10²¹ per cm³. Phonon drag and polarons are left out, and whether the crystal can be so doped or so heated isn't calculated.", "The remaining notes are on the crystal's structure and ground state.", "The gap in r²SCAN+rVV10 is typically 20 to 30% too narrow, by our tests."], "caution": "Some of these results are doubtful; see the notes after them.", "structure": {"cell": {"a": 5.262, "b": 6.392, "c": 8.77, "alpha": 72.18, "beta": 86.57, "gamma": 69.93}, "sites": [["Na", "2i", 0.2313, 0.0455, 0.0993], ["H", "2i", 0.0929, 0.9233, 0.6491], ["H", "2i", 0.1197, 0.8264, 0.4326], ["H", "2i", 0.2009, 0.1712, 0.7613], ["H", "2i", 0.2412, 0.5947, 0.0635], ["H", "2i", 0.3036, 0.3721, 0.7611], ["H", "2i", 0.3646, 0.7283, 0.9167], ["Br", "2i", 0.3728, 0.3376, 0.3804], ["O", "2i", 0.0097, 0.9259, 0.3336], ["O", "2i", 0.2181, 0.7523, 0.99], ["O", "2i", 0.3005, 0.6521, 0.6168], ["O", "2i", 0.3184, 0.2116, 0.8216], ["O", "2i", 0.3235, 0.3185, 0.1934]], "relaxed_in": "r²SCAN+rVV10", "starting_structure": "a calculated one from the Materials Project"}, "values": {"net_doping_per_cm3": [1e+18, 1e+19, 1e+20, 1e+21], "seebeck_coefficient_microvolt_per_K": {"300 K": [-646, -447, -250, -74], "600 K": [-714, -516, -318, -130], "900 K": [-753, -555, -357, -163]}, "seebeck_coefficient_with_scattering_by_density_of_states_microvolt_per_K": {"300 K": [-630, -431, -234, -58], "600 K": [-694, -496, -298, -112], "900 K": [-736, -538, -340, -151]}, "seebeck_coefficient_by_axis_microvolt_per_K": {"best conducting": {"300 K": [-647, -449, -252, -76], "600 K": [-717, -518, -321, -132], "900 K": [-756, -557, -359, -165]}, "second": {"300 K": [-625, -427, -228, -41], "600 K": [-678, -479, -281, -86], "900 K": [-708, -510, -311, -113]}, "third": {"300 K": [-552, -354, -157, null], "600 K": [-642, -444, -250, null], "900 K": [-853, -656, -470, -382]}}, "conductivity_over_relaxation_time_1e18_per_ohm_m_s": {"300 K": [0.018, 0.18, 1.8, 16], "600 K": [0.017, 0.17, 1.6, 16], "900 K": [0.016, 0.16, 1.6, 15]}, "conductivity_over_relaxation_time_by_axis_1e18_per_ohm_m_s": {"best conducting": {"300 K": [0.049, 0.49, 4.9, 46], "600 K": [0.047, 0.47, 4.6, 44], "900 K": [0.044, 0.44, 4.4, 43]}, "second": {"300 K": [0.0041, 0.041, 0.4, 2.7], "600 K": [0.0031, 0.031, 0.3, 2.2], "900 K": [0.0024, 0.024, 0.23, 1.8]}, "third": {"300 K": [9e-05, 0.00088, 0.0072, null], "600 K": [4.1e-05, 0.00041, 0.0037, null], "900 K": [3.8e-05, 0.00038, 0.0037, 0.036]}}, "fermi_level_above_the_conduction_band_bottom_eV": {"300 K": [-0.14, -0.08, -0.01, 0.1], "600 K": [-0.32, -0.2, -0.08, 0.09], "900 K": [-0.52, -0.34, -0.16, 0.06]}, "conductivity_mass_in_electron_masses": {"300 K": [1.6, 1.6, 1.6, 1.7], "600 K": [1.7, 1.7, 1.7, 1.8], "900 K": [1.8, 1.8, 1.8, 1.9]}, "seebeck_mass_in_electron_masses": {"300 K": [3.2, 3.2, 3.2, 2.6], "600 K": [2.8, 2.8, 2.7, 2.5], "900 K": [2.5, 2.5, 2.5, 2.3]}, "highest_power_factor_over_relaxation_time_1e10_W_per_m_K2_s": {"300 K": 13, "600 K": 27, "900 K": 40}, "doping_at_that_power_factor_per_cm3": {"300 K": 3e+20, "600 K": 7e+20, "900 K": 9e+20}, "seebeck_coefficient_at_that_power_factor_microvolt_per_K": {"300 K": -164, "600 K": -162, "900 K": -170}, "gap_of_these_bands_eV": 2.63}, "ground_state": {"method": "r²SCAN+rVV10", "program": "dft", "energy_above_hull_meV_per_atom": 70, "magnetic_order": "none"}, "notes_on_the_results": {"notes": ["The bands have a gap of 2.63 eV, against a gap of 2.63 eV without spin–orbit coupling.", "Within 0.3 eV of their bottom, the conduction bands have minima at the zone-boundary point k = (0.5, 0, −0.5) (one valley) and at the zone-boundary point k = (0.5, 0.5, 0) (one valley, 0.14 eV higher). Here k is in the reciprocal axes of the conventional cell. Valleys with a barrier of under 15 meV between them count as one. Where two bands cross, the interpolation can make the crossing look like a valley.", "The sums count the calculated bands' states within 1.2 eV of the band edges, with BoltzTraP2's limit on the Fermi function's argument (fd._FD_XMAX) set to 60. For the second set, our script finds the mean squared velocity at each energy in bins of 0.005 meV, on up to eight randomly shifted k-meshes.", "BoltzTraP2 interpolated the bands from 1,684 k-points that symmetry leaves distinct, and misses further points near the edges by about 1 meV. The crystal's lattice planes lie up to 8.3 Å apart, so each k-point near a band edge was put on a line of 16 across the zone, at right angles to those planes. As a check, the sums were repeated with lines of half as many, and with a Fourier series that is smoother from one line to the next, each time with other random shifts. That changes the given tables of Seebeck coefficients and conductivities by 4% or less, with a coefficient's size taken as at least 86 μV/K and at most 500. Any that it changes by over 5%, or doesn't give, is null, as is an axis's coefficient wherever its conductivity is. So is any mass or power factor that rests on one, or itself changes by over 10%, or whose best doping isn't settled.", "The values without an axis are for grains of all orientations side by side. In so low a symmetry the axes are the conductivity's principal ones, which are found anew at each doping and temperature. It can conduct under 5% as well along the second and along the third as it does at best, so the coefficient there is of little use."]}, "run_times": {"this_property": ["r²SCAN single point, 2 runs (26 atoms): 5 s (48 k-points) and 11 s (160 k-points) on 16 vCPUs (AMD EPYC).", "r²SCAN single point with band energies, 3 runs (26 atoms, 48 k-points): from 8 s (bands at 44 k-points) to 13 s (bands at 155 k-points) on 16 vCPUs (AMD EPYC), summing to 29 s.", "r²SCAN+SOC single point with band energies, 2 runs (26 atoms, 48 k-points): 39 s (bands at 82 k-points) and 93 s (bands at 277 k-points) on 16 vCPUs (Intel Xeon).", "r²SCAN+SOC single point with band energies, 6 runs (26 atoms, 48 k-points): from 55 s (bands at 229 k-points) to 1.8 min (bands at 228 k-points) on 16 vCPUs (Intel Xeon), summing to 8.7 min.", "BoltzTraP2, band interpolation and Boltzmann transport, 3 runs (26 atoms, 6 bands): from 20 s (844 irreducible k-points) to 45 s (1,684 irreducible k-points) on 4 vCPUs (AMD EPYC), summing to 99 s.", "BoltzTraP2, band interpolation and search for valleys (26 atoms, 6 bands, 319 irreducible k-points): 2 s on 4 vCPUs (Intel Xeon).", "Together these used 3.2 vCPU-hours."]}}